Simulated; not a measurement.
{"formula": "TlPb2MnCl8", "space_group": "P2/m", "property": "effective masses", "method": {"name": "r²SCAN+U+rVV10 without spin–orbit coupling or phonons, as the bare bands' conductivity masses, averaged over each edge's carriers at 300 K", "program": "The DFT code and BoltzTraP2 26.3.1", "known_error": "Our tests don't cover masses that fail their checks, or that are from a gap under 0.1 eV."}, "notes": ["These masses can depend strongly on the U, and with the same U two codes differed by a quarter in one of our tests. Real carriers in such a crystal may hop as small polarons, which are left out.", "The remaining notes are on the crystal's structure and ground state.", "In our tests on five chlorides and bromides, the gap in r²SCAN with a U was up to 1.5 eV too narrow.", "r²SCAN+U+rVV10 can choose the wrong magnetic order, or give one to a crystal that really has none."], "caution": "Some of these results are doubtful; see the notes after them.", "structure": {"cell": {"a": 6.262, "b": 8.3, "c": 6.582, "beta": 90.28}, "sites": [["Tl", "1a", 0, 0, 0], ["Pb", "2l", 0.5, 0.2609, 0.5], ["Mn", "1b", 0, 0.5, 0], ["Cl", "2m", 0.2477, 0, 0.6481], ["Cl", "2n", 0.2236, 0.5, 0.6781], ["Cl", "4o", 0.2338, 0.2746, 0.1408]], "relaxed_in": "r²SCAN+U+rVV10 (U = 1.7 eV on Mn)", "starting_structure": "a calculated one from the Alexandria database"}, "values": {"electron_mass_mₑ": null, "hole_mass_mₑ": null}, "ground_state": {"method": "r²SCAN+U+rVV10", "program": "dft", "energy_above_hull_meV_per_atom": 102, "magnetic_order": "antiferromagnetic"}, "notes_on_the_results": {"notes": ["Carrier masses, by BoltzTraP2 on the DFT code's bands in r²SCAN+U+rVV10 without spin–orbit coupling, whose gap is 0.08 eV. They are averaged over the carriers in all of a band edge's valleys at 300 K, with one relaxation time. The figures in these notes are only a guide, and aren't given as values.", "Electrons: 1.54 mₑ along b, 2.73 at 4° from [101] and 18.7 at 7° from [10−1], with a harmonic mean of 2.80. Their density-of-states mass, with all bands and valleys, is 3.36 mₑ. At the edge's own wavevector, the next band of its spin lies 3.21 eV higher. Among the states within 0.1 eV of the edge, that vertical distance falls to about 3.04 eV.", "Holes: 0.69 mₑ along b, 1.09 at 2° from [10−1] and 4.15 at 5° from [101], with a harmonic mean of 1.15. Their density-of-states mass, with all bands and valleys, is 1.24 mₑ. At the edge's own wavevector, the next band of its spin lies 0.96 eV lower. Among the states within 0.1 eV of the edge, that vertical distance falls to about 0.63 eV.", "The magnetic cell is twice as large as the crystal's primitive cell. That folds the bands, so the next band can be the same one, brought from another wavevector.", "With a gap under 0.1 eV the masses are unsure, since a slight error in the levels could close it, or change a light mass greatly."]}, "run_times": {"this_property": ["r²SCAN+U+rVV10 single point with band energies, 6 runs (24 atoms, 128 k-points, spin-polarised): from 38 s (bands at 1 k-point) to 3.2 min (bands at 320 k-points) on 16 vCPUs (Intel Xeon), summing to 11 min.", "BoltzTraP2, band interpolation and Boltzmann transport (24 atoms, 4 bands, 461 irreducible k-points): 3 s on 4 vCPUs (Intel Xeon).", "Together these used 2.9 vCPU-hours."]}}